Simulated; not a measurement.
{"formula": "LiMnSb", "space_group": "P4/nmm", "property": "Bader charges", "method": {"name": "r²SCAN, with Bader's analysis of the density", "program": "our DFT code", "known_error": "In our tests on over 100 crystals, our DFT code's and VASP's mean charges of an element differed by 0.01 e in the median, and by about 0.3 e at most, in perchlorates, where our DFT code's match a calculation with all the electrons."}, "notes": ["A Bader charge is not an oxidation state: in a salt it's usually smaller, and in an alloy it also counts how the atoms share the space.", "Our own script averages the atoms' charges, and gives any maximum of the density on a bond between two like atoms of a non-metal or metalloid to those atoms.", "The values leave out spin–orbit coupling.", "The remaining notes are on the crystal's structure and ground state.", "r²SCAN can choose the wrong magnetic order, or give one to a crystal that really has none."], "caution": "The crystal's structure or ground state is in some doubt; see the notes after the results.", "structure": {"origin_choice": 2, "cell": {"a": 4.522, "c": 6.615}, "sites": [["Li", "2a", 0.75, 0.25, 0], ["Mn", "2b", 0.75, 0.25, 0.5], ["Sb", "2c", 0.25, 0.25, 0.2597]], "relaxed_in": "r²SCAN", "starting_structure": "a calculated one from the Materials Project"}, "values": {"mean_charges_e": {"Li": 0.87, "Mn": 0.74, "Sb": -1.61}, "mean_basin_volumes_Å3": {"Li": 4.1, "Mn": 16.8, "Sb": 46.8}}, "ground_state": {"method": "r²SCAN", "program": "our DFT code", "energy_above_hull_meV_per_atom": 20, "magnetic_order": "antiferromagnetic"}, "notes_on_the_results": {"notes": ["The remaining notes are on the crystal's structure and ground state.", "The crystal lies 20 meV per atom above another structure of this formula, one from our own calculations in space group P4/nmm too but with its atoms arranged differently.", "Without a U, the gap in r²SCAN of a compound with moments on an open d shell can be several times too narrow."]}, "run_times": {"this_property": ["Our DFT code, r²SCAN single point with Bader charges (12 atoms, 128 k-points, spin-polarised): 25 s on 4 vCPUs (AMD EPYC)."]}}